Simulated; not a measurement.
{"formula": "Se", "space_group": "P3_221", "property": "the electronic and static permittivities, Born charges and optical vibrations at Γ", "method": {"name": "the dielectric response, starting from the crystal as relaxed in r²SCAN+D3", "program": "our DFT code", "run_in": "r²SCAN+D3", "as_run": ["Our DFT code calculated the response to a field and the vibrations at Γ by perturbation theory in r²SCAN+D3, for the relaxed crystal. The k-mesh may be coarse for the vibrations. It wasn't refined further, since a small error in their forces would change the static permittivity by under 4%."], "by_quantity": ["birefringence: r²SCAN+D3, of the electrons alone, at long wavelengths; in size", "refractive index: r²SCAN+D3, of the electrons alone, at long wavelengths"], "in_general": "Perturbation theory gives the electronic permittivity and, except in most magnets, the Born charges. Where it can't take the ground state's functional, another stands in. Harmonic vibrations give the ions' part. Against measurements, r²SCAN's electronic permittivity was typically 5% off (HSE06's 2%), at worst 31% high or 66% low, and the top frequency 3%. Across 120 crystals, r²SCAN's static permittivity was typically 4% off below 20, and 21% above. Our DFT code gives the electrons' response and force constants. A repeat uses VASP. Our own scripts take slopes where runs give only forces or Berry phases, impose symmetry and sum rules, find the modes, and apply Gonze and Lee's formulas.", "caveats": ["In our tests r²SCAN's ε∞ was 7% above measurement in GaAs, but 29% in Cu₂O, whose band edge has d states."]}, "caution": "Some of these results are doubtful; see the notes after them.", "structure": {"cell": {"a": 4.325, "c": 5.021}, "sites": [["Se", "3a", 0.2264, 0, "2/3"]], "relaxed_in": "r²SCAN+D3", "starting_structure": "a measured one from the Crystallography Open Database"}, "values": {"electronic_permittivity": 10.22, "static_permittivity": 11.2, "refractive_index": 3.197, "birefringence": 0.766, "lowest_optical_vibration_at_Γ_in_cm⁻¹": 107, "highest_vibration_at_Γ_without_the_longitudinal_shift_in_cm⁻¹": 235, "highest_vibration_at_Γ_with_the_longitudinal_shift_in_cm⁻¹": 235}, "notes_on_the_results": {"notes": ["Our DFT code calculated the response to a field and the vibrations at Γ by perturbation theory in r²SCAN+D3, for the relaxed crystal. The k-mesh may be coarse for the vibrations. It wasn't refined further, since a small error in their forces would change the static permittivity by under 4%.", "Electronic permittivity ε∞, with the ions held: 8.54 in the plane of a and b and 13.60 along c, with a mean of 10.22. Well below the gap and above the vibrations, the mean gives a refractive index of 3.197, and the birefringence is 0.766, with the higher index for a field along c. In r²SCAN+D3, whose gaps are usually too narrow, the least direct gap is only 1.28 eV, so the index and the figures that follow from it may be too large. In our tests r²SCAN's ε∞ was 7% above measurement in GaAs, but 29% in Cu₂O, whose band edge has d states.", "Born charges in e, as means over directions: Se 0.00 (principal values −1.16, +0.34 and +0.82).", "Static permittivity, with the ions free and the cell held: 9.40 in the plane of a and b and 14.9 along c, with a mean of 11.2. Of the 1.01 that the ions add to the mean, 0.57 comes from the vibration at 143 cm⁻¹ (kinetic energy 100% Se) and 0.44 from that at 107 cm⁻¹ (100% Se). The polar vibrations' mean frequency, weighted by what each adds and taken over inverse squares, is 123 cm⁻¹.", "Optical vibrations at Γ, without the longitudinal shift, in cm⁻¹: 107*, 143* (×2), 224* (×2), 235. Those marked * are infrared-active. With the field that a long polar wave brings, the polar vibrations reach 224 cm⁻¹ at most, so the highest frequency is still the 235 of one that isn't polar."], "on_the_method": {"caveats": ["In r²SCAN+D3, whose gaps are usually too narrow, the least direct gap is only 1.28 eV, so the index and the figures that follow from it may be too large."]}}, "run_times": {"this_calculation": ["Our DFT code, r²SCAN+D3 DFPT Γ-point phonons, permittivity and Born charges with their ground state (3 atoms, 288 k-points, 1,120-point non-uniform k-mesh for the field's response in a reduced basis): 6.4 min on 4 vCPUs (Intel Xeon)."]}}